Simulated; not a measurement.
{"material": "Mo₃Ge on AlGaAs₂(001)", "family": "metallic compounds on III–V and II–VI semiconductors", "design": {"semiconductor": "AlGaAs2", "face": "(001)", "contact": "Mo3Ge"}, "name": "Mo₃Ge on AlGaAs₂(001)", "semiconductor": "AlGaAs2", "semiconductor_face": "(001)", "contact": "Mo3Ge", "contact_structure": "A15", "contact_space_group": "Pm-3n", "spin": "none, so any magnetic order is left out", "terminating_element": null, "segregated_element": null, "method": "Periodic cells of alternating semiconductor and contact, each with two interfaces and its own orientation of the contact, which takes the strain. The learned potential PET-MAD chose each cell's endings and arrangement. Our DFT code then relaxed all but the semiconductor's middle in r²SCAN (PAW, 480 eV). A barrier joins r²SCAN's Fermi level to the bulk's HSE06 band edges through the electrostatic potential in that middle, with spin–orbit coupling in the valence edge. It and the interface energy are means of the cell's two interfaces. The interface energy is against the bulk semiconductor and the strained contact, whose strain energy is the learned potential's, at the chemical potentials given, which are in the middle of any range that is left free, and against the pure element for any added atoms. That with no reservoir has each cell at the potentials that favour it least, of those that the two crystals allow with the difference between the two mixed elements held as given. A relaxation has settled once its forces are under 0.12 eV/Å and the next step promises under 0.03 eV, or once they are under 0.35 eV/Å and two steps have gained under 0.03 eV.", "check_against_measurements": {"summary": "This method failed its comparison with measurements on such contacts. Against 47 published barriers of cleanly laid contacts on III–V crystals, nearly all pure metals and two on an antimony-covered face, it was 0.30 eV off (root mean square), and 0.19 eV too low on average. The difference between two contacts on one crystal was 0.22 eV off, which is worse than the 0.17 eV of predicting none, though the difference between two semiconductors under one metal did beat that. These compounds, the ordered alloys and interface energies are unchecked. So these values are this method's, and aren't known to be a real contact's.", "properties": {}}, "notes": ["with one cell, the barrier is that of the arrangement found, and another search could give a different one", "arsenic's chemical potential is against its layers as r²SCAN relaxed them, which lie much further apart than in grey arsenic", "every interface is clean and at 0 K; the search lets the outer 3 to 4 Å of each crystal mix, which for a reactive metal can take up most or all of the contact, as that may be only 11 Å thick", "the search is short and can miss the lowest arrangement, and the barriers have no image lowering or band bending", "the k-mesh is shifted to leave out the zone's centre, so states at a band's very edge aren't sampled; a negative barrier means that the Fermi level lies in the band, and its size is rough", "VASP supplied the band edges' small steps from the k-mesh to the true extrema, and the spin–orbit shift", "the two mixed elements' chemical potentials differ as the energies of formation of AlAs and GaAs do, or as nearly as the contact allows", "AlGaAs₂ is an ordered crystal, which stands for the alloy with equal parts", "a parent compound's calculated gap is 0.2 to 0.4 eV too narrow, so this crystal's is probably narrower than the real alloy's"], "caution": "Some of these results are doubtful; see the notes after them.", "electron_barrier_eV": 0.85, "hole_barrier_eV": 0.89, "hse06_band_gap_eV": 1.74, "interface_energy_J_per_m2": 1.26, "interface_energy_with_no_reservoir_J_per_m2": 1.64, "values_are": "means over the cells", "cells_without_a_result": 0, "barrier_standard_error_eV": 0.14, "barrier_standard_error_is": "from the 0.14 eV by which such a contact's cells usually scatter", "chemical_potentials_against_the_elements_eV": {"Al": -0.79, "Ga": -0.45, "As": -0.45, "Mo": -0.11, "Ge": -0.32}, "cells": [{"contact_face": "(110)", "contact_strains_percent": [-0.3, -6.0], "area_angstrom2": 96.7, "formula": "Al24As54Ga24Ge18Mo72", "electron_barrier_eV": 0.85, "hole_barrier_eV": 0.89, "interface_energy_J_per_m2": 1.26, "rough_electron_barriers_at_the_semiconductors_upper_and_lower_faces_from_the_field_in_its_middle_eV": [0.98, 0.72], "k_mesh": [4, 2, 1], "largest_force_eV_per_angstrom": 0.093, "relaxation_settled": true, "thickest_mixed_layer_angstrom": 0.0, "contact_atoms": 90, "contact_atoms_over_3.6_angstrom_from_the_semiconductors": 54, "structure_from_the_learned_potential": {"lattice_angstrom": [[8.029, 0.0, 0.0], [0.0, 12.044, 0.0], [-0.71, -6.02, 37.553]], "species": ["Ge", "Ge", "Ge", "Ge", "Ge", "Ge", "Mo", "Mo", "Mo", "Mo", "Mo", "Mo", "Mo", "Mo", "Mo", "Mo", "Mo", "Mo", "Mo", "Mo", "Mo", "Mo", "Mo", "Mo", "As", "As", "As", "As", "As", "As", "Al", "Al", "Al", "Al", "Al", "Al", "As", "As", "As", "As", "As", "As", "Ga", "Ga", "Ga", "Ga", "Ga", "Ga", "As", "As", "As", "As", "As", "As", "Al", "Al", "Al", "Al", "Al", "Al", "As", "As", "As", "As", "As", "As", "Ga", "Ga", "Ga", "Ga", "Ga", "Ga", "As", "As", "As", "As", "As", "As", "Al", "Al", "Al", "Al", "Al", "Al", "As", "As", "As", "As", "As", "As", "Ga", "Ga", "Ga", "Ga", "Ga", "Ga", "As", "As", "As", "As", "As", "As", "Al", "Al", "Al", "Al", "Al", "Al", "As", "As", "As", "As", "As", "As", "Ga", "Ga", "Ga", "Ga", "Ga", "Ga", "As", "As", "As", "As", "As", "As", "Mo", "Mo", "Mo", "Mo", "Mo", "Mo", "Mo", "Mo", "Mo", "Mo", "Mo", "Mo", "Mo", "Mo", "Mo", "Mo", "Mo", "Mo", "Ge", "Ge", "Ge", "Ge", "Ge", "Ge", "Mo", "Mo", "Mo", "Mo", "Mo", "Mo", "Mo", "Mo", "Mo", "Mo", "Mo", "Mo", "Mo", "Mo", "Mo", "Mo", "Mo", "Mo", "Ge", "Ge", "Ge", "Ge", "Ge", "Ge", "Mo", "Mo", "Mo", "Mo", "Mo", "Mo", "Mo", "Mo", "Mo", "Mo", "Mo", "Mo", "Mo", "Mo", "Mo", "Mo", "Mo", "Mo"], "cartesian_positions_angstrom": [[2.072, 6.045, -15.14], [6.033, 6.007, -15.138], [7.42, 10.059, -15.1], [4.732, 2.006, -15.104], [0.685, 1.991, -15.101], [3.375, 10.044, -15.103], [4.059, 4.523, -14.198], [4.044, 7.525, -14.195], [6.692, 3.494, -14.186], [1.41, 8.555, -14.182], [1.345, 11.52, -14.116], [6.757, 0.526, -14.119], [0.037, 6.023, -13.441], [1.364, 4.019, -13.432], [6.741, 8.025, -13.425], [4.051, 12.045, -13.373], [2.703, 2.018, -13.356], [5.401, 10.03, -13.349], [2.596, 6.416, -12.416], [5.499, 5.631, -12.416], [2.811, 9.588, -12.382], [5.289, 2.464, -12.379], [7.97, 10.477, -12.353], [0.133, 1.581, -12.355], [7.377, 4.038, -11.648], [0.726, 8.014, -11.64], [4.777, 7.982, -11.554], [3.323, 4.062, -11.558], [2.099, 12.017, -11.537], [5.997, 0.038, -11.538], [2.164, 2.154, -10.15], [5.878, 9.905, -10.146], [2.007, 9.905, -9.913], [6.035, 2.153, -9.902], [2.112, 6.065, -9.902], [5.915, 5.993, -9.891], [7.93, 10.013, -8.655], [0.115, 2.041, -8.65], [0.001, 6.024, -8.578], [4.005, 10.067, -8.503], [4.031, 1.986, -8.501], [4.011, 6.026, -8.354], [0.002, 0.004, -7.198], [8.023, 8.032, -7.127], [0.012, 4.019, -7.124], [4.015, 12.049, -7.057], [4.006, 3.977, -7.031], [4.026, 8.074, -7.031], [6.055, 0.007, -5.698], [6.046, 4.001, -5.675], [6.048, 8.038, -5.662], [1.977, -0.007, -5.696], [1.987, 4.007, -5.66], [1.988, 8.044, -5.675], [6.022, 10.037, -4.256], [6.022, 2.007, -4.256], [6.022, 6.022, -4.256], [2.007, 10.037, -4.256], [2.007, 2.007, -4.256], [2.007, 6.022, -4.256], [0.0, 10.037, -2.844], [0.0, 2.007, -2.844], [0.0, 6.022, -2.844], [4.015, 10.037, -2.844], [4.015, 2.007, -2.844], [4.015, 6.022, -2.844], [0.0, 0.0, -1.422], [8.029, 4.015, -1.422], [8.029, 8.029, -1.422], [4.015, 12.044, -1.422], [4.015, 4.015, -1.422], [4.015, 8.029, -1.422], [6.022, 0.0, 0.0], [6.022, 4.015, 0.0], [6.022, 8.029, 0.0], [2.007, 0.0, 0.0], [2.007, 4.015, 0.0], [2.007, 8.029, 0.0], [6.022, 10.037, 1.411], [6.022, 2.007, 1.411], [6.022, 6.022, 1.411], [2.007, 10.037, 1.411], [2.007, 2.007, 1.411], [2.007, 6.022, 1.411], [0.0, 10.037, 2.822], [0.0, 2.007, 2.822], [0.0, 6.022, 2.822], [4.015, 10.037, 2.822], [4.015, 2.007, 2.822], [4.015, 6.022, 2.822], [0.0, 0.0, 4.245], [8.029, 4.015, 4.245], [8.029, 8.029, 4.245], [4.015, 12.044, 4.245], [4.015, 4.015, 4.245], [4.015, 8.029, 4.245], [6.014, -0.022, 5.652], [6.03, 4.028, 5.654], [6.022, 8.026, 5.642], [2.018, 0.013, 5.686], [1.998, 3.997, 5.686], [2.008, 8.025, 5.726], [6.017, 2.002, 7.018], [6.004, 10.005, 7.055], [6.04, 6.046, 7.057], [2.005, 2.005, 7.13], [2.064, 10.076, 7.125], [1.951, 5.974, 7.128], [8.015, 10.063, 8.437], [4.029, 5.97, 8.44], [7.976, 1.978, 8.489], [4.058, 2.011, 8.496], [4.081, 10.034, 8.604], [7.964, 6.004, 8.606], [7.245, 3.914, 9.852], [4.786, 0.073, 9.863], [3.886, 7.91, 9.927], [0.135, 8.129, 9.928], [7.748, 12.012, 9.99], [4.322, 4.02, 9.989], [1.41, 6.036, 11.842], [2.595, 10.032, 11.84], [5.398, 6.134, 11.861], [6.64, 9.939, 11.861], [3.992, 1.993, 11.912], [0.012, 2.035, 11.911], [6.155, 3.717, 12.302], [5.873, 0.307, 12.306], [0.742, 11.675, 12.469], [3.261, 4.398, 12.472], [3.477, 7.699, 12.482], [0.519, 8.366, 12.485], [0.684, 4.04, 13.55], [3.322, 12.027, 13.548], [4.657, 10.03, 13.586], [7.376, 6.035, 13.588], [2.004, 2.012, 13.584], [6.016, 8.033, 13.634], [4.65, 5.487, 14.33], [7.382, 10.581, 14.331], [4.754, 2.53, 14.334], [7.279, 1.5, 14.334], [1.952, 9.522, 14.362], [2.048, 6.548, 14.366], [6.673, 4.019, 15.268], [5.364, 0.01, 15.266], [1.299, 0.006, 15.28], [2.707, 4.025, 15.284], [3.98, 8.023, 15.31], [0.024, 8.049, 15.312], [6.016, 6.519, 16.168], [0.653, 2.51, 16.136], [3.33, 10.547, 16.152], [6.014, 9.545, 16.17], [0.673, 5.522, 16.157], [3.352, 1.518, 16.132], [4.683, 4.022, 17.076], [7.35, 0.008, 17.073], [2.001, 8.035, 17.093], [3.344, 6.026, 17.086], [6.017, 2.014, 17.079], [0.659, 10.045, 17.081], [7.345, 7.521, 17.972], [1.998, 3.515, 17.959], [4.667, 11.548, 17.959], [4.682, 8.539, 17.973], [7.365, 4.524, 17.972], [2.007, 0.515, 17.952], [1.335, 6.024, 18.873], [4.008, 2.018, 18.857], [6.682, 10.042, 18.863], [5.35, 6.028, 18.878], [8.032, 2.017, 18.858], [2.671, 10.043, 18.863], [3.349, 4.522, 19.767], [6.02, 0.513, 19.75], [0.665, 8.534, 19.758], [3.331, 7.524, 19.776], [6.016, 3.516, 19.756], [0.66, 11.546, 19.749], [2.007, 2.018, 20.646], [4.673, 10.039, 20.646], [7.355, 6.028, 20.676], [0.666, 4.022, 20.665], [3.34, 0.006, 20.641], [6.014, 8.033, 20.664], [4.686, 5.52, 21.582], [7.356, 1.513, 21.548], [1.995, 9.529, 21.567], [1.994, 6.528, 21.583], [4.685, 2.521, 21.571], [7.354, 10.54, 21.547]]}, "structure_relaxed_in_r2scan": {"lattice_angstrom": [[8.029, 0.0, 0.0], [0.0, 12.044, 0.0], [-0.714, -6.02, 37.637]], "species": ["Ge", "Ge", "Ge", "Ge", "Ge", "Ge", "Mo", "Mo", "Mo", "Mo", "Mo", "Mo", "Mo", "Mo", "Mo", "Mo", "Mo", "Mo", "Mo", "Mo", "Mo", "Mo", "Mo", "Mo", "As", "As", "As", "As", "As", "As", "Al", "Al", "Al", "Al", "Al", "Al", "As", "As", "As", "As", "As", "As", "Ga", "Ga", "Ga", "Ga", "Ga", "Ga", "As", "As", "As", "As", "As", "As", "Al", "Al", "Al", "Al", "Al", "Al", "As", "As", "As", "As", "As", "As", "Ga", "Ga", "Ga", "Ga", "Ga", "Ga", "As", "As", "As", "As", "As", "As", "Al", "Al", "Al", "Al", "Al", "Al", "As", "As", "As", "As", "As", "As", "Ga", "Ga", "Ga", "Ga", "Ga", "Ga", "As", "As", "As", "As", "As", "As", "Al", "Al", "Al", "Al", "Al", "Al", "As", "As", "As", "As", "As", "As", "Ga", "Ga", "Ga", "Ga", "Ga", "Ga", "As", "As", "As", "As", "As", "As", "Mo", "Mo", "Mo", "Mo", "Mo", "Mo", "Mo", "Mo", "Mo", "Mo", "Mo", "Mo", "Mo", "Mo", "Mo", "Mo", "Mo", "Mo", "Ge", "Ge", "Ge", "Ge", "Ge", "Ge", "Mo", "Mo", "Mo", "Mo", "Mo", "Mo", "Mo", "Mo", "Mo", "Mo", "Mo", "Mo", "Mo", "Mo", "Mo", "Mo", "Mo", "Mo", "Ge", "Ge", "Ge", "Ge", "Ge", "Ge", "Mo", "Mo", "Mo", "Mo", "Mo", "Mo", "Mo", "Mo", "Mo", "Mo", "Mo", "Mo", "Mo", "Mo", "Mo", "Mo", "Mo", "Mo"], "cartesian_positions_angstrom": [[2.088, 6.05, -15.16], [6.022, 5.999, -15.158], [7.422, 10.06, -15.126], [4.741, 2.015, -15.14], [0.684, 1.981, -15.128], [3.372, 10.033, -15.136], [4.056, 4.517, -14.185], [4.056, 7.533, -14.183], [6.705, 3.501, -14.189], [1.404, 8.545, -14.185], [1.375, 11.528, -14.155], [6.732, 0.515, -14.155], [0.041, 6.024, -13.443], [1.373, 4.012, -13.482], [6.737, 8.033, -13.472], [4.055, 12.046, -13.399], [2.72, 2.024, -13.386], [5.389, 10.025, -13.365], [2.569, 6.391, -12.436], [5.533, 5.647, -12.436], [2.813, 9.612, -12.414], [5.287, 2.43, -12.41], [7.971, 10.474, -12.443], [0.154, 1.584, -12.432], [7.393, 4.014, -11.656], [0.714, 8.028, -11.644], [4.791, 8.015, -11.533], [3.308, 4.022, -11.541], [2.088, 12.029, -11.526], [6.024, 0.022, -11.524], [2.045, 2.152, -10.139], [5.964, 9.915, -10.13], [2.053, 9.943, -9.922], [5.977, 2.1, -9.905], [2.103, 5.991, -9.903], [5.932, 6.05, -9.893], [7.982, 10.019, -8.62], [0.046, 2.027, -8.602], [0.005, 6.021, -8.555], [4.052, 10.065, -8.506], [3.965, 1.982, -8.509], [4.014, 6.023, -8.374], [-0.003, -0.001, -7.16], [8.039, 8.039, -7.124], [-0.007, 4.007, -7.117], [4.011, 12.047, -7.064], [3.995, 3.969, -7.042], [4.035, 8.075, -7.04], [6.043, 0.007, -5.681], [6.031, 4.005, -5.67], [6.053, 8.032, -5.662], [1.981, -0.007, -5.68], [1.98, 4.013, -5.66], [1.998, 8.039, -5.671], [6.022, 10.037, -4.256], [6.022, 2.007, -4.256], [6.022, 6.022, -4.256], [2.007, 10.037, -4.256], [2.007, 2.007, -4.256], [2.007, 6.022, -4.256], [0.0, 10.037, -2.844], [0.0, 2.007, -2.844], [0.0, 6.022, -2.844], [4.015, 10.037, -2.844], [4.015, 2.007, -2.844], [4.015, 6.022, -2.844], [0.0, 0.0, -1.422], [8.029, 4.015, -1.422], [8.029, 8.029, -1.422], [4.015, 12.044, -1.422], [4.015, 4.015, -1.422], [4.015, 8.029, -1.422], [6.022, 0.0, 0.0], [6.022, 4.015, 0.0], [6.022, 8.029, 0.0], [2.007, 0.0, 0.0], [2.007, 4.015, 0.0], [2.007, 8.029, 0.0], [6.022, 10.037, 1.411], [6.022, 2.007, 1.411], [6.022, 6.022, 1.411], [2.007, 10.037, 1.411], [2.007, 2.007, 1.411], [2.007, 6.022, 1.411], [0.0, 10.037, 2.822], [0.0, 2.007, 2.822], [0.0, 6.022, 2.822], [4.015, 10.037, 2.822], [4.015, 2.007, 2.822], [4.015, 6.022, 2.822], [0.0, 0.0, 4.245], [8.029, 4.015, 4.245], [8.029, 8.029, 4.245], [4.015, 12.044, 4.245], [4.015, 4.015, 4.245], [4.015, 8.029, 4.245], [6.014, -0.023, 5.644], [6.03, 4.036, 5.645], [6.022, 8.029, 5.63], [2.016, 0.013, 5.679], [1.998, 3.998, 5.679], [2.007, 8.027, 5.71], [6.021, 2.007, 7.02], [6.001, 10.005, 7.058], [6.045, 6.053, 7.058], [2.004, 2.005, 7.136], [2.067, 10.072, 7.125], [1.948, 5.984, 7.125], [8.015, 10.072, 8.43], [4.029, 5.984, 8.426], [7.976, 1.987, 8.498], [4.063, 2.03, 8.495], [4.084, 10.052, 8.611], [7.962, 6.003, 8.61], [7.154, 3.917, 9.849], [4.894, 0.102, 9.84], [3.826, 7.916, 9.909], [0.18, 8.138, 9.912], [7.801, 12.007, 9.995], [4.239, 4.053, 9.994], [1.436, 6.038, 11.871], [2.575, 10.029, 11.868], [5.379, 6.1, 11.874], [6.653, 9.96, 11.872], [3.986, 1.963, 11.915], [0.023, 2.058, 11.915], [6.166, 3.692, 12.331], [5.87, 0.327, 12.33], [0.748, 11.701, 12.455], [3.26, 4.362, 12.453], [3.51, 7.719, 12.482], [0.495, 8.347, 12.484], [0.691, 4.036, 13.596], [3.318, 12.03, 13.592], [4.657, 10.037, 13.587], [7.38, 6.028, 13.583], [2.003, 2.011, 13.609], [6.018, 8.029, 13.641], [4.649, 5.482, 14.309], [7.385, 10.584, 14.304], [4.739, 2.525, 14.316], [7.296, 1.5, 14.314], [1.956, 9.521, 14.349], [2.054, 6.539, 14.355], [6.656, 4.004, 15.3], [5.378, 0.017, 15.296], [1.288, -0.008, 15.31], [2.719, 4.024, 15.314], [3.971, 8.02, 15.329], [0.035, 8.049, 15.328], [6.016, 6.515, 16.187], [0.647, 2.507, 16.175], [3.329, 10.542, 16.192], [6.02, 9.547, 16.188], [0.677, 5.526, 16.189], [3.358, 1.512, 16.176], [4.685, 4.016, 17.116], [7.352, 0.003, 17.105], [2.0, 8.031, 17.132], [3.345, 6.024, 17.116], [6.017, 2.007, 17.119], [0.661, 10.044, 17.114], [7.345, 7.511, 17.984], [1.996, 3.505, 17.979], [4.668, 11.546, 17.985], [4.687, 8.55, 17.981], [7.369, 4.525, 17.986], [2.01, 0.516, 17.981], [1.331, 6.02, 18.909], [4.011, 2.017, 18.894], [6.684, 10.038, 18.894], [5.353, 6.025, 18.906], [8.026, 2.01, 18.892], [2.669, 10.041, 18.898], [3.339, 4.525, 19.799], [6.017, 0.509, 19.808], [0.658, 8.537, 19.802], [3.344, 7.523, 19.808], [6.026, 3.513, 19.801], [0.662, 11.543, 19.8], [2.005, 2.018, 20.689], [4.676, 10.032, 20.686], [7.356, 6.025, 20.721], [0.663, 4.014, 20.71], [3.341, 0.004, 20.68], [6.018, 8.033, 20.705], [4.682, 5.521, 21.605], [7.362, 1.512, 21.588], [2.002, 9.528, 21.591], [2.002, 6.526, 21.598], [4.676, 2.524, 21.594], [7.347, 10.538, 21.592]]}}], "notes_on_the_results": {"notes": ["in cell 1 the two interfaces together are rich in the semiconductor's anions, as the search could choose among a face's endings and add atoms; a real contact with fewer to draw on could have another barrier", "the search could add or remove atoms at the chemical potentials given, as if from a reservoir, and the interface energy includes what that gained; had the two crystals been their only source, with pure elements left over or the alloy's proportions shifted, the same cells would give 1.64 J/m², or less if those elements reacted in turn", "along (001) this ordered alloy is a stack of pure planes, and the search tried only three of each face's four endings, so which parent compound's layer meets the contact, and a surplus of up to a plane, may come from that limit or from only a slight preference"]}, "run_times": ["structure search with the learned potential PET-MAD (192 atoms): 1,007 s on 16 vCPUs (AMD EPYC).", "r²SCAN relaxation in our DFT code (192 atoms): 386 s on 16 vCPUs (AMD EPYC).", "r²SCAN single point in our DFT code (192 atoms): 447 s on 60 vCPUs (AMD EPYC)."]}